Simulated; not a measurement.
{"formula": "OsBr3Cl", "space_group": "Cc", "property": "relaxed structure and formation energy", "method": {"name": "r²SCAN+rVV10", "program": "our DFT code", "known_error": "On crystals of molecules or chains in our tests, it missed measured formation enthalpies by 0.07 eV per atom and volumes by 3% on average. Its competing phases and elements may have used any of our builds. Put on one zero, their energies agreed within 0.13 meV per atom in nine of ten, but about one magnetic run in fifty ended in another state."}, "notes": ["The values with spin–orbit coupling rest on a further run, with no atom moved and the spins started along c. All the others leave it out. In our tests on six compounds, our DFT code and VASP differed by 0.01 eV per atom on average in the coupling's effect on the formation energy.", "The hull is built from a list of measured and predicted phases of these elements, in the same method. Most of those were relaxed by a learned potential and then loosely by DFT, which in a few left the potential's cell as it was.", "In our tests the cohesive energies of 22 transition metals missed by 0.4 eV per atom on average, and a compound carries its elements' errors in proportion.", "A label such as Br1 counts that element's sites, in the structure's order.", "The formation energy is relative to hcp Os, solid Br₂ and Cl₂ molecules.", "Our list of phases has no other structure of this formula, so none was compared.", "Its gap is called direct or indirect in the zone of the magnetic cell, which is twice as large as the crystal's primitive cell and folds its bands.", "Without a U, the gap in r²SCAN+rVV10 of a compound with moments on an open d shell can be several times too narrow.", "The magnetic orders were compared without spin–orbit coupling, which is strong on Os, and can change which is lowest.", "r²SCAN+rVV10 can choose the wrong magnetic order, or give one to a crystal that really has none."], "caution": "Some of these results are doubtful; see the notes after them.", "values": {"formation_energy_eV_per_atom": -0.295, "energy_above_hull_meV_per_atom": 45, "cohesive_energy_eV_per_atom": 3.17, "band_gap_eV": 0.19, "gap_is_direct": true, "least_direct_gap_eV": 0.19, "density_g_per_cm3": 5.76, "volume_Å3_per_atom": 26.85, "magnetic_order": "antiferromagnetic", "kind_of_order_is_decided_in_this_method": true, "net_moment_μB_per_formula_unit": 0.0, "formation_energy_with_spin_orbit_eV_per_atom": -0.308, "band_gap_with_spin_orbit_eV": 0.15, "dimensions_of_bonding": 1, "is_polar": true, "nearest_neighbours_Å": {"Os–Cl": 2.24, "Os–Br": 2.43}, "neighbours": {"Os": "1 Cl at 2.24 Å and 5 Br at 2.43 to 2.57 Å [OsClBr₅ octahedron, angles 85 to 95°]", "Br1": "2 Os at 2.49 and 2.57 Å (93° apart)", "Br2": "1 Os at 2.43 Å", "Br3": "2 Os at 2.52 and 2.54 Å (93° apart)", "Cl": "1 Os at 2.24 Å"}, "shortest_distances_of_other_pairs_Å": {"Os–Os": 3.68}, "lowest_mixture_of_other_formulas": [{"formula": "OsBr4", "space_group": "Cmmm", "share_of_atoms": 0.5, "formation_energy_eV_per_atom": -0.218, "structure_is_by_analogy": true}, {"formula": "OsBr2Cl2", "space_group": "Cmmm", "share_of_atoms": 0.5, "formation_energy_eV_per_atom": -0.463, "structure_is_from": "our own calculations"}], "energy_above_that_mixture_meV_per_atom": 45}, "structure": {"cell": {"a": 7.191, "b": 14.333, "c": 6.245, "beta": 123.47}, "sites": [["Os", "4a", 0, 0.068, 0], ["Br", "4a", 0.2345, 0.0621, 0.478], ["Br", "4a", 0.2506, 0.1815, 1.0008], ["Br", "4a", 0.2717, 0.4365, 0.0167], ["Cl", "4a", 0.2692, 0.3257, 0.495]], "relaxed_in": "r²SCAN+rVV10", "before_relaxation": {"source": "a calculated one from the Alexandria database", "space_group": "Cc", "cell": {"a": 7.704, "b": 15.329, "c": 6.438, "beta": 119.78}, "sites": [["Os", "4a", 0, 0.0656, 0], ["Br", "4a", 0.2043, 0.0566, 0.4492], ["Br", "4a", 0.2267, 0.173, 0.9903], ["Br", "4a", 0.2954, 0.443, 0.0494], ["Cl", "4a", 0.286, 0.3342, 0.5079]]}}, "notes_on_the_results": {"notes": ["DFT reaches this structure both by itself and after a learned potential has taken the relaxation's first steps. No distortion of lower symmetry was looked for, except any that an order of spins or orbitals brings, so the crystal may be unstable against one.", "Through its 5 Br and 1 Cl, Os shares edges with 2 Os.", "The strongest bonds, judged by their lengths, form chains, and the shortest contact between those is Br–Cl at 3.66 Å.", "In its magnetic order, a distortion shifts atoms by up to 0.01 Å, which is averaged out in the structure that is given.", "Spin–orbit coupling changes the gap by at most a third, and on average narrows the direct gaps by under a third of the least one, so the bands are taken not to be inverted by it.", "By the formula's charges, its Os has four 5d electrons, and in an octahedron spin–orbit coupling usually leaves such an ion with no moment (J = 0). So the real crystal may well have no moments on Os, and no order of them. In our tests K₂OsBr₆ and Ba₂YIrO₆ kept their moments even with the coupling, though both are really non-magnetic (Warzanowski et al., doi:10.1103/PhysRevB.108.125120, 2023; and Hammerath et al., arXiv:1707.06027, 2017)."]}, "run_times": {"relaxation_and_ground_state": ["The learned potential PET-MAD, first guess at the structure, which DFT may not use (10 atoms): 10 s on 4 vCPUs (Intel Xeon).", "Our DFT code, r²SCAN+rVV10 single point, 7 runs (10 atoms): from 11 s (48 k-points, light settings) to 40 s (36 k-points, spin-polarised) on 4 vCPUs (Intel Xeon), summing to 3.4 min.", "Our DFT code, r²SCAN+rVV10 single point, 17 runs (spin-polarised): from 11 s (10 atoms, 60 k-points, light settings) to 57 s (20 atoms, 40 k-points, light settings) on 16 vCPUs, summing to 6.3 min.", "Our DFT code, r²SCAN+rVV10 relaxation, 8 runs (spin-polarised): from 13 s (10 atoms, 40 k-points, 2 steps) to 70 s (10 atoms, 160 k-points, 7 steps) on 16 vCPUs, summing to 4.8 min.", "Our DFT code, r²SCAN+rVV10 single point with band energies, 3 runs (20 atoms, spin-polarised): from 28 s (24 k-points, bands at 14 k-points) to 2.1 min (80 k-points, bands at 150 k-points) on 16 vCPUs (Intel Xeon), summing to 3.5 min.", "Our DFT code, r²SCAN+rVV10+SOC single point with band energies, 2 runs (20 atoms, 24 k-points): 34 s (bands at 14 k-points) and 89 s (with a search for the band edges over many further k-points) on 16 vCPUs.", "Together these used 4.7 vCPU-hours."]}}